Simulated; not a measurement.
{"formula": "AgNbWO6", "space_group": "P-31c", "property": "electric field gradients and quadrupole couplings", "method": {"name": "r²SCAN", "program": "dft", "known_error": "In our tests on 74 crystals, 83 quadrupole couplings of various elements lay typically 10% from the measured ones, and within 25% four times in five, though small ones can be far off."}, "notes": ["The gradients are for atoms at rest. Vzz is the tensor's principal value of largest size. A coupling is the size of eQVzz/h, for the isotope's tabulated quadrupole moment Q (Stone, IAEA, INDC(NDS)-0833, 2021).", "Spin–orbit coupling is left out, which can move the gradients at and beside W. In our tests it moved some heavy elements' by next to nothing, and Bi's in Bi₂Se₃ by over half.", "We haven't compared a gradient at W with measurement, so the known error doesn't cover it.", "The remaining notes are on the crystal's structure and ground state.", "r²SCAN puts Cu's and Ag's filled d levels too high, so such a compound's gap is typically 0.8 to 1.5 eV too narrow, and can close.", "With spin–orbit coupling a gap in r²SCAN is usually too narrow, so it needn't be nearer the real one than the gap without."], "structure": {"cell": {"a": 5.236, "c": 9.983}, "sites": [["Ag", "2b", 0, 0, 0], ["Nb", "2c", "1/3", "2/3", 0.25], ["W", "2d", "2/3", "1/3", 0.25], ["O", "12i", 0.0094, 0.3857, 0.6424]], "relaxed_in": "r²SCAN", "starting_structure": "a calculated one from the Alexandria database"}, "values": {"sites": {"Ag": {"Vzz_1e21_V_per_m2": 1.05, "asymmetry": 0.0}, "Nb": {"Vzz_1e21_V_per_m2": 1.37, "asymmetry": 0.0, "Vzz_axis": "along c", "isotope": "93Nb", "quadrupole_coupling_size_MHz": 10.6, "highest_NQR_line_MHz": 1.76}, "W": {"Vzz_1e21_V_per_m2": 0.78, "asymmetry": 0.0}, "O": {"Vzz_1e21_V_per_m2": 2.15, "asymmetry": 0.27, "isotope": "17O", "quadrupole_coupling_size_MHz": 1.33, "highest_NQR_line_MHz": 0.394}}}, "ground_state": {"method": "r²SCAN", "program": "dft", "energy_above_hull_meV_per_atom": 64, "magnetic_order": "none"}, "notes_on_the_results": {"notes": ["By Löwdin's projections, Nb's d orbitals hold 3.00 electrons, and dxy + dx²−y² − (dxz + dyz)/2 − dz² is +0.08, with z along the axis of Vzz. These counts move charge from anions to cations, so they compare only between sites with like neighbours, and to about 0.03 electron. A positive imbalance makes Vzz more positive, but uneven p orbitals, which aren't counted, often outweigh it."]}, "run_times": {"this_property": ["r²SCAN single point with electric field gradients (18 atoms, 196 k-points): 16 s on 4 vCPUs (AMD EPYC).", "r²SCAN single point (18 atoms, 196 k-points): 20 s on 4 vCPUs (AMD EPYC).", "Together these used 2.4 vCPU-minutes."]}}